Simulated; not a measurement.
{"formula": "YNbO2(TeO3)2", "space_group": "Cmce", "property": "band gap under pressure", "method": {"name": "r²SCAN, from cells of slightly less and more volume with the shape and atoms relaxed, at 0 K", "program": "dft", "known_error": "In our tests of r²SCAN on nine mostly stiff crystals without moments, the gap's dE/d ln V was on average 1.0 eV from the measured one and its dE/dP 7 meV per GPa, though a soft crystal's error per GPa can be many times that."}, "notes": ["The slopes leave out spin–orbit coupling, which can change them.", "The remaining notes are on the crystal's structure and ground state.", "The gap in r²SCAN is typically 20 to 30% too narrow, by our tests."], "caution": "Some of these results are doubtful; see the notes after them.", "values": {"gap_slope_with_pressure_meV_per_GPa": 26.6, "gap_slope_with_log_volume_eV": -1.8, "least_direct_gap_slope_with_log_volume_eV": -2.52, "hydrostatic_bulk_modulus_GPa": 67.5}, "structure": {"cell": {"a": 7.616, "b": 8.015, "c": 21.968}, "sites": [["Y", "8d", 0.2476, 0, 0], ["Nb", "8e", 0.25, 0.0043, 0.25], ["Te", "8f", 0, 0.1781, 0.1307], ["Te", "8f", 0, 0.1922, 0.3936], ["O", "8e", 0.25, 0.2793, 0.25], ["O", "8f", 0, 0.0153, 0.5645], ["O", "8f", 0, 0.0289, 0.2703], ["O", "8f", 0, 0.0707, 0.0555], ["O", "16g", 0.1858, 0.0403, 0.1605], ["O", "16g", 0.1902, 0.2424, 0.9432]], "relaxed_in": "r²SCAN", "starting_structure": "a calculated one from the Materials Project"}, "ground_state": {"method": "r²SCAN", "program": "dft", "energy_above_hull_meV_per_atom": 0, "band_gap_eV": 2.98, "band_gap_with_spin_orbit_eV": 2.97, "magnetic_order": "none"}, "notes_on_the_results": {"notes": ["With 2% less and more volume (steps of 0.02 in ln V), and the shape and atoms relaxed, the pressure changes by +1.43 and −1.27 GPa, which is a bulk modulus of 67.5 GPa. Each 1% of volume changes a by 0.14%, b by 0.30% and c by 0.55%.", "The r²SCAN gap changes by +38 meV when squeezed and by −34 meV when stretched, so dE/d ln V is −1.80 eV and dE/dP is 26.6 meV per GPa.", "The least direct gap changes by +53 meV when squeezed and by −48 meV when stretched, so its dE/d ln V is −2.52 eV and its dE/dP is 37.4 meV per GPa.", "Its elastic constants didn't settle whether the structure is mechanically stable, and these results are for it with its symmetry kept."]}, "run_times": {"this_property": ["r²SCAN relaxation in a fixed cell, 8 runs (48 atoms, 64 k-points): from 24 s (1 step) to 57 s (6 steps) on 16 vCPUs (AMD EPYC), summing to 5.8 min.", "r²SCAN single point with band energies, 3 runs (48 atoms, bands at 24 k-points): from 15 s to 35 s (both of those: 16 k-points) on 16 vCPUs (AMD EPYC), summing to 67 s.", "Together these used 1.9 vCPU-hours."]}}